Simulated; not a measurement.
{"formula": "Ba3CaSi2", "space_group": "Ibam", "property": "band gap", "method": {"name": "HSE06, without phonons or spin–orbit coupling, but for the values that name the coupling", "program": "dft"}, "notes": ["The change that spin–orbit coupling makes to the gap is from HSE06 made self-consistent with it."], "structure": {"cell": {"a": 7.693, "b": 16.066, "c": 7.276}, "sites": [["Ba", "4a", 0, 0, 0.25], ["Ba", "8j", 0.204, 0.313, 0], ["Ca", "4b", 0.5, 0, 0.25], ["Si", "8j", 0.2225, 0.6131, 0]], "relaxed_in": "r²SCAN", "starting_structure": "a calculated one from the Alexandria database"}, "values": {"band_gap_eV": 0.34, "gap_type": "direct", "valence_top_at": "Γ", "conduction_bottom_at": "Γ", "least_direct_gap_eV": 0.34, "band_gap_with_spin_orbit_eV": 0.34, "least_direct_gap_with_spin_orbit_eV": 0.34}, "ground_state": {"method": "r²SCAN", "program": "dft", "energy_above_hull_meV_per_atom": 44, "band_gap_eV": 0.15, "magnetic_order": "none"}, "notes_on_the_results": {"on_the_method": {"known_error": "In our tests on 27 semiconductors to which it gave under 1 eV, HSE06 missed the measured gap by 0.2 eV on average."}}, "run_times": {"this_property": ["HSE06 single point with band energies, 6 runs (12 atoms): from 16 s (9 k-points, bands at 4 k-points) to 35 s (32 k-points, bands at 4 k-points) on 16 vCPUs (AMD EPYC), summing to 2.4 min.", "r²SCAN+SOC single point with band energies (12 atoms, 32 k-points, with a search for the band edges over many further k-points): 21 s on 16 vCPUs (AMD EPYC).", "HSE06+SOC single point (12 atoms, 9 k-points): 50 s on 16 vCPUs (AMD EPYC).", "HSE06+SOC single point with band energies, 2 runs (12 atoms, 9 k-points, bands at 4 k-points): 2.2 min each on 16 vCPUs (AMD EPYC).", "Together these used 2.1 vCPU-hours."]}}